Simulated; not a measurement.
{"formula": "Ni2GeSi", "space_group": "Pmc2_1", "property": "Raman spectrum", "method": {"name": "harmonic modes at Γ, from force constants by perturbation theory in r²SCAN", "program": "The DFT code, with our own scripts for the modes and their symmetries", "known_error": "In our tests on 8 metals, half of 23 measured Raman lines were met within 2.1%, but three were 13 to 15% off."}, "notes": ["Only a few kinds of bond are examined in naming a mode's motion, so it may also stretch others.", "The lines' areas aren't calculated.", "The k-points can move a metal's low modes far: in our tests a denser mesh raised one by half in one metal, and made a large imaginary one real in another."], "caution": "Some of these results are doubtful; see the notes after them.", "values": {"lines_allowed_by_symmetry": 21, "strongest_line_cm-1": null, "strongest_line_percent_of_area": null, "strongest_line_efficiency_1e-9_per_cm_per_sr": null, "total_efficiency_1e-9_per_cm_per_sr": null, "lines": [{"frequency_cm-1": 129, "symmetry": "B1", "kinetic_energy_and_motion": "Ni 61%, Ge 25%"}, {"frequency_cm-1": 159, "symmetry": "A2", "kinetic_energy_and_motion": "Ni 90%"}, {"frequency_cm-1": 162, "symmetry": "A1", "kinetic_energy_and_motion": "Ni 64%, Ge 36%"}, {"frequency_cm-1": 167, "symmetry": "B2", "kinetic_energy_and_motion": "Ge 63%, Ni 26%"}, {"frequency_cm-1": 172, "symmetry": "A2", "kinetic_energy_and_motion": "Ge 59%, Ni 41%; stretches Ni–Ge"}, {"frequency_cm-1": 174, "symmetry": "A1", "kinetic_energy_and_motion": "Ni 63%, Ge 27%"}, {"frequency_cm-1": 197, "symmetry": "B2", "kinetic_energy_and_motion": "Ni 51%, Ge 32%, Si 18%"}, {"frequency_cm-1": 203, "symmetry": "A1", "kinetic_energy_and_motion": "Ni 90%; stretches Ni–Ge"}, {"frequency_cm-1": 216, "symmetry": "A2", "kinetic_energy_and_motion": "Ni 65%, Ge 33%; stretches Ni–Ge"}, {"frequency_cm-1": 219, "symmetry": "A1", "kinetic_energy_and_motion": "Ge 53%, Ni 40%; stretches Ni–Ge"}, {"frequency_cm-1": 241, "symmetry": "B2", "kinetic_energy_and_motion": "Ni 93%"}, {"frequency_cm-1": 253, "symmetry": "B2", "kinetic_energy_and_motion": "Ni 87%; stretches Ni–Ge"}, {"frequency_cm-1": 263, "symmetry": "B1", "kinetic_energy_and_motion": "Ni 59%, Ge 41%; stretches Ni–Ge"}, {"frequency_cm-1": 267, "symmetry": "A1", "kinetic_energy_and_motion": "Si 60%, Ni 35%; stretches Ni–Si and Ni–Ge"}, {"frequency_cm-1": 282, "symmetry": "B2", "kinetic_energy_and_motion": "Si 66%, Ge 19%; stretches Ni–Si"}, {"frequency_cm-1": 286, "symmetry": "A1", "kinetic_energy_and_motion": "Ni 40%, Ge 37%, Si 23%; stretches Ni–Ge"}, {"frequency_cm-1": 293, "symmetry": "A2", "kinetic_energy_and_motion": "Si 95%; stretches Ni–Si"}, {"frequency_cm-1": 302, "symmetry": "B2", "kinetic_energy_and_motion": "Ni 61%, Ge 38%; stretches Ni–Ge"}, {"frequency_cm-1": 309, "symmetry": "B1", "kinetic_energy_and_motion": "Si 73%, Ni 26%; stretches Ni–Si"}, {"frequency_cm-1": 360, "symmetry": "A1", "kinetic_energy_and_motion": "Si 83%; stretches Ni–Si"}, {"frequency_cm-1": 382, "symmetry": "B2", "kinetic_energy_and_motion": "Si 85%; stretches Ni–Si"}], "optical_modes_by_where_symmetry_allows_them": {"Raman": "4A2", "Raman and infrared": "7A1 + 3B1 + 7B2"}}, "structure": {"cell": {"a": 3.388, "b": 5.701, "c": 5.218}, "sites": [["Ni", "2a", 0, 0.057, 0], ["Ni", "2b", 0.5, 0.4369, 0.0117], ["Ge", "2a", 0, 0.3334, 0.3251], ["Si", "2b", 0.5, 0.1645, 0.6952]], "relaxed_in": "r²SCAN", "starting_structure": "a calculated one from the Open Quantum Materials Database"}, "ground_state": {"method": "r²SCAN", "program": "dft", "energy_above_hull_meV_per_atom": 47, "magnetic_order": "none"}, "notes_on_the_results": {"notes": ["In r²SCAN the crystal has no gap, so any laser would be in resonance.", "A separate calculation of its harmonic spectrum, by frozen waves, found no imaginary mode at its own wavevectors.", "The remaining notes are on the crystal's structure and ground state.", "Another structure of this formula, one from OQMD in space group Pmn2_1, lies 11 meV per atom below the crystal."]}, "run_times": {"this_property": ["r²SCAN DFPT Γ-point phonons with their ground state (8 atoms, 840 k-points): 42 min on 16 vCPUs (Intel Xeon)."]}}